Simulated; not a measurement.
{"series": "Hf0.5Zr0.5O2 with n La on cation sites and n H on anion sites, in a cell of 32 formula units, stress-free", "what_changes": "the number n", "about": "These values are gathered from the members' own records, and the series may have further members that aren't given here. A pair of members is compared in the methods that have both. The methods disagree on it if two put it in opposite orders, each by more than any stated margin, and it's otherwise too close to tell if one is within that margin. Signs are counted likewise. A percentage is null where the mean size is within the margin. Agreement between methods doesn't show that they're right.", "quantities": [{"quantity": "the monoclinic (P2₁/c) phase's energy over the polar phase's, in meV per formula unit", "methods_and_checks": ["DFT, from structures that the learned potential PET-MAD proposed. Each semilocal functional has its own relaxations, and any other method is a single point on those of r²SCAN+rVV10. The nearest checks against measurements follow, for r²SCAN+rVV10. The tetragonal phase's energy over the monoclinic's at 0 K, against the heats of that change in hot HfO2 and ZrO2: 28% too high on 2 values (mark 30%); the change is 98% off. This missed our marks. Whether the dopants with which one lab found a high remanent polarisation (Y, La, Sr, Ba, Nd, Sm and Er) favour polar over monoclinic HfO2, at 6.25%, more than those with a low one (Al, Ga, In, Mg, Co and Ni): 42 of 42 pairs go the right way. This met our marks. The order within either group wasn't tested. Which way HfO2's phases move with more Y, Sr, Ba, Mg or Ce, against experiment: 5 of 6 go the right way. This met our marks. The wrong one is Mg's."], "members": [{"member": "n = 0 (Hf16Zr16O64)", "r²SCAN+rVV10": -38.9, "r²SCAN": -55.7, "PBEsol": -56.4, "LDA": -44.2, "HSE06": -65.6}, {"member": "n = 1 (Zr16Hf15LaO63H)", "r²SCAN+rVV10": -24.9, "r²SCAN": -41.3, "PBEsol": -41.8, "LDA": -29.3, "HSE06": -51.2}, {"member": "n = 2 (Hf15Zr15La2O62H2)", "r²SCAN+rVV10": -11.4, "r²SCAN": -27.1, "PBEsol": -27.7, "LDA": -14.9, "HSE06": -36.7}], "agreement": {"margin": 2.0, "all methods": {"on_each_member's_sign": {"agree": 3, "disagree": 0}, "on_each_pair's_order": {"agree": 3, "disagree": 0}}, "r²SCAN against r²SCAN+rVV10": {"on_each_member's_sign": {"agree": 3, "disagree": 0}, "on_each_pair's_order": {"agree": 3, "disagree": 0}, "mean_difference": -16.3, "mean_absolute_difference_as_percent_of_the_mean_size": 65.0, "mean_absolute_difference_in_changes_between_members_as_percent_of_their_mean_size": 4.0}, "PBEsol against r²SCAN+rVV10": {"on_each_member's_sign": {"agree": 3, "disagree": 0}, "on_each_pair's_order": {"agree": 3, "disagree": 0}, "mean_difference": -16.9, "mean_absolute_difference_as_percent_of_the_mean_size": 67.4, "mean_absolute_difference_in_changes_between_members_as_percent_of_their_mean_size": 4.4}, "LDA against r²SCAN+rVV10": {"on_each_member's_sign": {"agree": 3, "disagree": 0}, "on_each_pair's_order": {"agree": 3, "disagree": 0}, "mean_difference": -4.4, "mean_absolute_difference_as_percent_of_the_mean_size": 17.6, "mean_absolute_difference_in_changes_between_members_as_percent_of_their_mean_size": 6.5}, "HSE06 against r²SCAN+rVV10": {"on_each_member's_sign": {"agree": 3, "disagree": 0}, "on_each_pair's_order": {"agree": 3, "disagree": 0}, "mean_difference": -26.1, "mean_absolute_difference_as_percent_of_the_mean_size": 104.1, "mean_absolute_difference_in_changes_between_members_as_percent_of_their_mean_size": 5.1}}}, {"quantity": "the tetragonal (P4₂/nmc) phase's energy over the polar phase's, in meV per formula unit", "methods_and_checks": ["DFT, from structures that the learned potential PET-MAD proposed. Each semilocal functional has its own relaxations, and any other method is a single point on those of r²SCAN+rVV10. The nearest checks against measurements follow, for r²SCAN+rVV10. The tetragonal phase's energy over the monoclinic's at 0 K, against the heats of that change in hot HfO2 and ZrO2: 28% too high on 2 values (mark 30%); the change is 98% off. This missed our marks. Whether the dopants with which one lab found a high remanent polarisation (Y, La, Sr, Ba, Nd, Sm and Er) favour polar over monoclinic HfO2, at 6.25%, more than those with a low one (Al, Ga, In, Mg, Co and Ni): 42 of 42 pairs go the right way. This met our marks. The order within either group wasn't tested. Which way HfO2's phases move with more Y, Sr, Ba, Mg or Ce, against experiment: 5 of 6 go the right way. This met our marks. The wrong one is Mg's."], "members": [{"member": "n = 0 (Hf16Zr16O64)", "r²SCAN+rVV10": 53.9, "r²SCAN": 56.4, "PBEsol": 50.5, "LDA": 39.2, "HSE06": 54.2}, {"member": "n = 1 (Zr16Hf15LaO63H)", "r²SCAN+rVV10": 54.8, "r²SCAN": 56.3, "PBEsol": 50.7, "LDA": 41.1, "HSE06": 54.4}, {"member": "n = 2 (Hf15Zr15La2O62H2)", "r²SCAN+rVV10": 45.8, "r²SCAN": 46.6, "PBEsol": 40.4, "LDA": 29.8, "HSE06": 45.2}], "agreement": {"margin": 2.0, "all methods": {"on_each_member's_sign": {"agree": 3, "disagree": 0}, "on_each_pair's_order": {"agree": 2, "disagree": 0, "too_close_to_tell": 1}}, "r²SCAN against r²SCAN+rVV10": {"on_each_member's_sign": {"agree": 3, "disagree": 0}, "on_each_pair's_order": {"agree": 2, "disagree": 0, "too_close_to_tell": 1}, "mean_difference": 1.6, "mean_absolute_difference_as_percent_of_the_mean_size": 3.1, "mean_absolute_difference_in_changes_between_members_as_percent_of_their_mean_size": 18.9}, "PBEsol against r²SCAN+rVV10": {"on_each_member's_sign": {"agree": 3, "disagree": 0}, "on_each_pair's_order": {"agree": 2, "disagree": 0, "too_close_to_tell": 1}, "mean_difference": -4.3, "mean_absolute_difference_as_percent_of_the_mean_size": 8.3, "mean_absolute_difference_in_changes_between_members_as_percent_of_their_mean_size": 22.2}, "LDA against r²SCAN+rVV10": {"on_each_member's_sign": {"agree": 3, "disagree": 0}, "on_each_pair's_order": {"agree": 2, "disagree": 0, "too_close_to_tell": 1}, "mean_difference": -14.8, "mean_absolute_difference_as_percent_of_the_mean_size": 28.7, "mean_absolute_difference_in_changes_between_members_as_percent_of_their_mean_size": 25.6}, "HSE06 against r²SCAN+rVV10": {"on_each_member's_sign": {"agree": 3, "disagree": 0}, "on_each_pair's_order": {"agree": 2, "disagree": 0, "too_close_to_tell": 1}, "mean_difference": -0.233, "mean_absolute_difference_as_percent_of_the_mean_size": 0.8, "mean_absolute_difference_in_changes_between_members_as_percent_of_their_mean_size": 10.0}}}, {"quantity": "the polar phase's gap, in eV", "methods_and_checks": ["DFT, from structures that the learned potential PET-MAD proposed. Each semilocal functional has its own relaxations, and any other method is a single point on those of r²SCAN+rVV10. The gap counts a defect's level. The nearest checks against measurements follow. The HSE06 gap, against a film of Hf0.5Zr0.5O2: 6% too high on 1 value (mark 10%). This met our marks."], "members": [{"member": "n = 0 (Hf16Zr16O64)", "r²SCAN+rVV10": 4.58, "r²SCAN": 4.58, "PBEsol": 4.03, "LDA": 4.05, "HSE06": 5.72}, {"member": "n = 1 (Zr16Hf15LaO63H)", "r²SCAN+rVV10": 4.5, "r²SCAN": 4.51, "PBEsol": 3.96, "LDA": 3.96, "HSE06": 5.63}, {"member": "n = 2 (Hf15Zr15La2O62H2)", "r²SCAN+rVV10": 4.46, "r²SCAN": 4.48, "PBEsol": 3.92, "LDA": 3.9, "HSE06": 5.54}], "agreement": {"margin": 0.03, "all methods": {"on_each_member's_sign": {"agree": 3, "disagree": 0}, "on_each_pair's_order": {"agree": 2, "disagree": 0, "too_close_to_tell": 1}}, "r²SCAN against r²SCAN+rVV10": {"on_each_member's_sign": {"agree": 3, "disagree": 0}, "on_each_pair's_order": {"agree": 2, "disagree": 0, "too_close_to_tell": 1}, "mean_difference": 0.01, "mean_absolute_difference_as_percent_of_the_mean_size": 0.2, "mean_absolute_difference_in_changes_between_members_as_percent_of_their_mean_size": 16.7}, "PBEsol against r²SCAN+rVV10": {"on_each_member's_sign": {"agree": 3, "disagree": 0}, "on_each_pair's_order": {"agree": 3, "disagree": 0}, "mean_difference": -0.543, "mean_absolute_difference_as_percent_of_the_mean_size": 12.0, "mean_absolute_difference_in_changes_between_members_as_percent_of_their_mean_size": 8.3}, "LDA against r²SCAN+rVV10": {"on_each_member's_sign": {"agree": 3, "disagree": 0}, "on_each_pair's_order": {"agree": 3, "disagree": 0}, "mean_difference": -0.543, "mean_absolute_difference_as_percent_of_the_mean_size": 12.0, "mean_absolute_difference_in_changes_between_members_as_percent_of_their_mean_size": 25.0}, "HSE06 against r²SCAN+rVV10": {"on_each_member's_sign": {"agree": 3, "disagree": 0}, "on_each_pair's_order": {"agree": 3, "disagree": 0}, "mean_difference": 1.12, "mean_absolute_difference_as_percent_of_the_mean_size": 24.7, "mean_absolute_difference_in_changes_between_members_as_percent_of_their_mean_size": 50.0}}}, {"quantity": "the barrier to uniform reversal by the tetragonal structure, in meV per formula unit", "methods_and_checks": ["DFT, from structures that the learned potential PET-MAD proposed. Each semilocal functional has its own relaxations, and any other method is a single point on those of r²SCAN+rVV10. A barrier is its top over the starting state, so it leaves out the larger climb from any lower structure on the way. Barriers have no measured values. The nearest checks against measurements follow, for r²SCAN+rVV10. The steepest slope of a uniform reversal's energy against its polarisation, on the route where it's least, against the coercive fields along c of (111) HfO2 films with Ce, Y or Zr: 7.7 times as large on 5 values (mark 50%). This missed our marks. Films switch by nuclei and moving walls."], "members": [{"member": "n = 0 (Hf16Zr16O64)", "r²SCAN+rVV10": 62.2, "r²SCAN": 61.1, "PBEsol": 59.2, "LDA": 56.9, "HSE06": 59.4}, {"member": "n = 1 (Zr16Hf15LaO63H)", "r²SCAN+rVV10": 62.9, "r²SCAN": 61.4, "PBEsol": 58.8, "LDA": 57.0, "HSE06": 59.7}, {"member": "n = 2 (Hf15Zr15La2O62H2)", "r²SCAN+rVV10": 65.7, "r²SCAN": 64.2, "PBEsol": 60.3, "LDA": 62.0, "HSE06": 61.2}], "agreement": {"margin": 2.0, "all methods": {"on_each_member's_sign": {"agree": 3, "disagree": 0}, "on_each_pair's_order": {"agree": 0, "disagree": 0, "too_close_to_tell": 3}}, "r²SCAN against r²SCAN+rVV10": {"on_each_member's_sign": {"agree": 3, "disagree": 0}, "on_each_pair's_order": {"agree": 2, "disagree": 0, "too_close_to_tell": 1}, "mean_difference": -1.37, "mean_absolute_difference_as_percent_of_the_mean_size": 2.1, "mean_absolute_difference_in_changes_between_members_as_percent_of_their_mean_size": 11.4}, "PBEsol against r²SCAN+rVV10": {"on_each_member's_sign": {"agree": 3, "disagree": 0}, "on_each_pair's_order": {"agree": 0, "disagree": 0, "too_close_to_tell": 3}, "mean_difference": -4.17, "mean_absolute_difference_as_percent_of_the_mean_size": 6.6, "mean_absolute_difference_in_changes_between_members_as_percent_of_their_mean_size": 68.6}, "LDA against r²SCAN+rVV10": {"on_each_member's_sign": {"agree": 3, "disagree": 0}, "on_each_pair's_order": {"agree": 2, "disagree": 0, "too_close_to_tell": 1}, "mean_difference": -4.97, "mean_absolute_difference_as_percent_of_the_mean_size": 7.8, "mean_absolute_difference_in_changes_between_members_as_percent_of_their_mean_size": 62.9}, "HSE06 against r²SCAN+rVV10": {"on_each_member's_sign": {"agree": 3, "disagree": 0}, "on_each_pair's_order": {"agree": 0, "disagree": 0, "too_close_to_tell": 3}, "mean_difference": -3.5, "mean_absolute_difference_as_percent_of_the_mean_size": 5.5, "mean_absolute_difference_in_changes_between_members_as_percent_of_their_mean_size": 48.6}}}, {"quantity": "the barrier to uniform reversal across the cation planes, in meV per formula unit", "methods_and_checks": ["DFT, from structures that the learned potential PET-MAD proposed. Each semilocal functional has its own relaxations, and any other method is a single point on those of r²SCAN+rVV10. A barrier is its top over the starting state, so it leaves out the larger climb from any lower structure on the way. Barriers have no measured values. The nearest checks against measurements follow, for r²SCAN+rVV10. The steepest slope of a uniform reversal's energy against its polarisation, on the route where it's least, against the coercive fields along c of (111) HfO2 films with Ce, Y or Zr: 7.7 times as large on 5 values (mark 50%). This missed our marks. Films switch by nuclei and moving walls."], "members": [{"member": "n = 0 (Hf16Zr16O64)", "r²SCAN+rVV10": 148.2, "r²SCAN": 161.8, "PBEsol": 152.4, "LDA": 148.3, "HSE06": 181.5}, {"member": "n = 1 (Zr16Hf15LaO63H)", "r²SCAN+rVV10": 144.8, "r²SCAN": 157.1, "PBEsol": 147.5, "LDA": 144.5, "HSE06": 175.9}, {"member": "n = 2 (Hf15Zr15La2O62H2)", "r²SCAN+rVV10": 140.0, "r²SCAN": 150.5, "PBEsol": 141.7, "LDA": 140.7, "HSE06": 167.5}], "agreement": {"margin": 2.0, "all methods": {"on_each_member's_sign": {"agree": 3, "disagree": 0}, "on_each_pair's_order": {"agree": 3, "disagree": 0}}, "r²SCAN against r²SCAN+rVV10": {"on_each_member's_sign": {"agree": 3, "disagree": 0}, "on_each_pair's_order": {"agree": 3, "disagree": 0}, "mean_difference": 12.1, "mean_absolute_difference_as_percent_of_the_mean_size": 8.4, "mean_absolute_difference_in_changes_between_members_as_percent_of_their_mean_size": 37.8}, "PBEsol against r²SCAN+rVV10": {"on_each_member's_sign": {"agree": 3, "disagree": 0}, "on_each_pair's_order": {"agree": 3, "disagree": 0}, "mean_difference": 2.87, "mean_absolute_difference_as_percent_of_the_mean_size": 2.0, "mean_absolute_difference_in_changes_between_members_as_percent_of_their_mean_size": 30.5}, "LDA against r²SCAN+rVV10": {"on_each_member's_sign": {"agree": 3, "disagree": 0}, "on_each_pair's_order": {"agree": 3, "disagree": 0}, "mean_difference": 0.167, "mean_absolute_difference_as_percent_of_the_mean_size": 0.3, "mean_absolute_difference_in_changes_between_members_as_percent_of_their_mean_size": 12.2}, "HSE06 against r²SCAN+rVV10": {"on_each_member's_sign": {"agree": 3, "disagree": 0}, "on_each_pair's_order": {"agree": 3, "disagree": 0}, "mean_difference": 30.6, "mean_absolute_difference_as_percent_of_the_mean_size": 21.2, "mean_absolute_difference_in_changes_between_members_as_percent_of_their_mean_size": 70.7}}}, {"quantity": "the barrier on the lowest free path found, in meV per formula unit", "methods_and_checks": ["DFT, from structures that the learned potential PET-MAD proposed. Each semilocal functional has its own relaxations, and any other method is a single point on those of r²SCAN+rVV10. A barrier is its top over the starting state, so it leaves out the larger climb from any lower structure on the way. On a free path the rows of atoms needn't reverse in step, so its barrier depends on the cell's size. The main method is r²SCAN+rVV10. The other methods have only the saddle that is highest in the main one. Barriers have no measured values. The nearest checks against measurements follow, for r²SCAN+rVV10. The steepest slope of a uniform reversal's energy against its polarisation, on the route where it's least, against the coercive fields along c of (111) HfO2 films with Ce, Y or Zr: 7.7 times as large on 5 values (mark 50%). This missed our marks. Films switch by nuclei and moving walls."], "members": [{"member": "n = 0 (Hf16Zr16O64)", "r²SCAN+rVV10": 56.8, "r²SCAN": 61.4, "PBEsol": 56.3, "LDA": 55.9}, {"member": "n = 1 (Zr16Hf15LaO63H)", "r²SCAN+rVV10": 57.3, "r²SCAN": 61.6, "PBEsol": 56.6, "LDA": 56.3}, {"member": "n = 2 (Hf15Zr15La2O62H2)", "r²SCAN+rVV10": 39.8, "r²SCAN": 44.4, "PBEsol": 40.1, "LDA": 38.8, "HSE06": 49.8}]}, {"quantity": "the polarisation that reverses by the tetragonal structure, in μC/cm²", "methods_and_checks": ["DFT, from structures that the learned potential PET-MAD proposed. Each semilocal functional has its own relaxations, and any other method is a single point on those of r²SCAN+rVV10. The nearest checks against measurements follow, for r²SCAN+rVV10. The polarisation by the tetragonal route, against spontaneous ones inferred from Y-doped HfO2 films: 12% off on 3 values (mark 20%). This met our marks. That polarisation, against √3 times the remanent one of (111) HfO2 films with Ce, Y or Zr: 2.1 times as large on 5 values (mark 20%); the changes are 46% off; 2 of 2 go the right way. This missed our marks. A remanent value counts only the part of a film that is polar and switches."], "members": [{"member": "n = 0 (Hf16Zr16O64)", "r²SCAN+rVV10": 53.8, "r²SCAN": 52.0, "PBEsol": 54.5, "LDA": 56.7}, {"member": "n = 1 (Zr16Hf15LaO63H)", "r²SCAN+rVV10": 51.3, "r²SCAN": 49.3, "PBEsol": 51.7, "LDA": 53.7}, {"member": "n = 2 (Hf15Zr15La2O62H2)", "r²SCAN+rVV10": 48.2, "r²SCAN": 46.4, "PBEsol": 48.5, "LDA": 50.3}], "agreement": {"margin": 0.3, "all methods": {"on_each_member's_sign": {"agree": 3, "disagree": 0}, "on_each_pair's_order": {"agree": 3, "disagree": 0}}, "r²SCAN against r²SCAN+rVV10": {"on_each_member's_sign": {"agree": 3, "disagree": 0}, "on_each_pair's_order": {"agree": 3, "disagree": 0}, "mean_difference": -1.87, "mean_absolute_difference_as_percent_of_the_mean_size": 3.7, "mean_absolute_difference_in_changes_between_members_as_percent_of_their_mean_size": 3.6}, "PBEsol against r²SCAN+rVV10": {"on_each_member's_sign": {"agree": 3, "disagree": 0}, "on_each_pair's_order": {"agree": 3, "disagree": 0}, "mean_difference": 0.467, "mean_absolute_difference_as_percent_of_the_mean_size": 0.9, "mean_absolute_difference_in_changes_between_members_as_percent_of_their_mean_size": 7.1}, "LDA against r²SCAN+rVV10": {"on_each_member's_sign": {"agree": 3, "disagree": 0}, "on_each_pair's_order": {"agree": 3, "disagree": 0}, "mean_difference": 2.47, "mean_absolute_difference_as_percent_of_the_mean_size": 4.8, "mean_absolute_difference_in_changes_between_members_as_percent_of_their_mean_size": 14.3}}}, {"quantity": "the polarisation that reverses across the cation planes, in μC/cm²", "methods_and_checks": ["DFT, from structures that the learned potential PET-MAD proposed. Each semilocal functional has its own relaxations, and any other method is a single point on those of r²SCAN+rVV10. The nearest checks against measurements follow, for r²SCAN+rVV10. The polarisation by the tetragonal route, against spontaneous ones inferred from Y-doped HfO2 films: 12% off on 3 values (mark 20%). This met our marks. That polarisation, against √3 times the remanent one of (111) HfO2 films with Ce, Y or Zr: 2.1 times as large on 5 values (mark 20%); the changes are 46% off; 2 of 2 go the right way. This missed our marks. A remanent value counts only the part of a film that is polar and switches."], "members": [{"member": "n = 0 (Hf16Zr16O64)", "r²SCAN+rVV10": 67.3, "r²SCAN": 68.5, "PBEsol": 67.0, "LDA": 66.7}, {"member": "n = 1 (Zr16Hf15LaO63H)", "r²SCAN+rVV10": 66.5, "PBEsol": 66.5, "LDA": 66.3}, {"member": "n = 2 (Hf15Zr15La2O62H2)", "r²SCAN+rVV10": 65.4, "r²SCAN": 66.9, "PBEsol": 65.8, "LDA": 65.5}]}]}